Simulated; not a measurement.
{"formula": "LuHCl2", "space_group": "P6_3/mmc", "property": "effective masses", "method": {"name": "r²SCAN+rVV10 without spin–orbit coupling or phonons, as the bare bands' conductivity masses, averaged over each edge's carriers at 300 K", "program": "The DFT code and BoltzTraP2 26.3.1", "known_error": "In our tests against HSE06 with spin–orbit coupling, r²SCAN's mean masses were 8% off for the electrons of 12 semiconductors and 13% off for the holes of nine, which were mostly too light."}, "notes": ["A carrier's mass is the harmonic mean over directions.", "The distance to the next band is the least at one k-point, among the states within 0.1 eV of the edge.", "The remaining notes are on the crystal's structure and ground state.", "The gap of a halide in r²SCAN+rVV10 is typically 25 to 35% too narrow, by our tests."], "structure": {"cell": {"a": 3.615, "c": 12.968}, "sites": [["Lu", "2b", 0, 0, 0.25], ["H", "2c", "1/3", "2/3", 0.25], ["Cl", "4f", "1/3", "2/3", 0.6158]], "relaxed_in": "r²SCAN+rVV10", "starting_structure": "a calculated one from the Alexandria database"}, "values": {"electron_mass_mₑ": 1.1, "electron_masses_by_direction_mₑ": {"in the ab plane": 0.87, "along c": 2.2}, "electron_density_of_states_mass_mₑ": 1.8, "effective_density_of_conduction_states_at_300_K_per_cm3": 5.9e+19, "conduction_bottom_at": "Γ", "distance_to_the_next_conduction_band_eV": 0.0, "hole_mass_mₑ": 1.3, "hole_masses_by_direction_mₑ": {"in the ab plane": 1.6, "along c": 0.95}, "hole_density_of_states_mass_mₑ": 1.4, "effective_density_of_valence_states_at_300_K_per_cm3": 4.2e+19, "valence_top_at": "Γ", "distance_to_the_next_valence_band_eV": 0.35}, "ground_state": {"method": "r²SCAN+rVV10", "program": "dft", "energy_above_hull_meV_per_atom": 0, "magnetic_order": "none"}, "run_times": {"this_property": ["r²SCAN+rVV10 single point with band energies, 4 runs (8 atoms, 98 k-points): from 11 s (bands at 57 k-points) to 14 s (bands at 112 k-points) on 4 vCPUs (Intel Xeon), summing to 50 s.", "r²SCAN+rVV10 single point with band energies, 2 runs (8 atoms, 98 k-points, bands at 320 k-points): 4 to 13 s each on 16 vCPUs.", "BoltzTraP2, band interpolation and Boltzmann transport (8 atoms, 8 bands, 283 irreducible k-points): 41 s on 4 vCPUs (AMD EPYC).", "Together these used 11 vCPU-minutes."]}}